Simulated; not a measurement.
{"formula": "BiAuS2", "space_group": "P1", "property": "Mössbauer parameters", "of": {"nucleus": "197Au"}, "method": {"name": "r²SCAN+rVV10", "program": "dft", "known_error": "Those of linear gold(I) were 11 to 38% too small, and those of square-planar gold(III) up to 1.9 mm/s off, most of all where the measured one is near zero."}, "notes": ["Spin–orbit coupling is left out, which can move the gradients at and beside Bi and Au. In our tests it moved some heavy elements' by next to nothing, and Bi's in Bi₂Se₃ by over half.", "The remaining notes are on the crystal's structure and ground state.", "Without spin–orbit coupling, the gap in r²SCAN+rVV10 of a compound of Pb, Bi or Po can be far wider than the real one, as it is in PbTe and Bi₂Te₃.", "With spin–orbit coupling a gap in r²SCAN+rVV10 is usually too narrow, so it needn't be nearer the real one than the gap without."], "caution": "The crystal's structure or ground state is in some doubt; see the notes after the results.", "values": {"sites": {"Au1": {"isomer_shift_mm_per_s": null, "quadrupole_splitting_mm_per_s": -4.96, "Vzz_1e21_V_per_m2": -45.6, "asymmetry": 0.38, "Vzz_axis": "towards a neighbouring S"}, "Au2": {"isomer_shift_mm_per_s": null, "quadrupole_splitting_mm_per_s": -4.56, "Vzz_1e21_V_per_m2": -42.7, "asymmetry": 0.19, "Vzz_axis": "towards a neighbouring S"}}}, "structure": {"cell": {"a": 4.397, "b": 6.81, "c": 7.212, "alpha": 90.62, "beta": 102.84, "gamma": 109.17}, "sites": [["Bi", "1a", 0, 0, 0], ["Bi", "1a", 0.5052, 0.0419, 0.5118], ["Au", "1a", 0.272, 0.5197, 0.7859], ["Au", "1a", 0.5815, 0.5241, 0.4541], ["S", "1a", 0.1165, 0.2322, 0.335], ["S", "1a", 0.352, 0.8, 0.1942], ["S", "1a", 0.4972, 0.2724, 0.9032], ["S", "1a", 1.0399, 0.7636, 0.6566]], "relaxed_in": "r²SCAN+rVV10", "starting_structure": "a calculated one from the Alexandria database"}, "ground_state": {"method": "r²SCAN+rVV10", "program": "dft", "energy_above_hull_meV_per_atom": 83, "magnetic_order": "none"}, "notes_on_the_results": {"notes": ["The parameters are for atoms at rest. Velocities are for the γ ray of 77.3 keV. The splitting has the sign of eQVzz, for the ground level's tabulated quadrupole moment Q of +547 mb (Stone, IAEA, INDC(NDS)-0833, 2021). A site's number counts its element's sites in the structure's order.", "At Au1 the isomer shift comes out as +1.94 mm/s.", "At Au2 the isomer shift comes out as +1.40 mm/s.", "By Löwdin's projections in the DFT code, Au1's d orbitals hold 9.67 electrons, and dxy + dx²−y² − (dxz + dyz)/2 − dz² is +0.24, with z along the axis of Vzz; Au2's d orbitals hold 9.66 electrons, and dxy + dx²−y² − (dxz + dyz)/2 − dz² is +0.22, with z along the axis of Vzz. These counts move charge from anions to cations, so they compare only between sites with like neighbours, and to about 0.03 electron. A positive imbalance makes Vzz more positive, but uneven p orbitals, which aren't counted, often outweigh it.", "The isomer shift is against a source in Pt, from the density at the nucleus by a straight line that is fitted to the measured shifts of 12 sites. It misses those by nearly a fifth of their range, so the shift isn't given as a value.", "The remaining notes are on the crystal's structure and ground state.", "Another structure of this formula, one built by analogy with a form of AgBiS₂, in space group P3_221, lies 28 meV per atom below the crystal."]}, "run_times": {"this_property": ["r²SCAN+rVV10 single point with electric field gradients (8 atoms, 216 k-points): 94 s on 4 vCPUs (Intel Xeon).", "r²SCAN+rVV10 single point (8 atoms, 216 k-points): 37 s on 16 vCPUs (Intel Xeon).", "Together these used 16 vCPU-minutes."]}}